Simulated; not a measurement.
{"formula": "Na3Bi2VSe6", "space_group": "C2/m", "property": "effective masses", "method": {"name": "r²SCAN+rVV10 without spin–orbit coupling or phonons, as the bare bands' conductivity masses, averaged over each edge's carriers at 300 K", "program": "The DFT code and BoltzTraP2 26.3.1", "known_error": "We have no test on magnets, whose masses depend strongly on the functional."}, "notes": ["A carrier's mass is the harmonic mean over directions.", "The distance to the next band is the least at one k-point, among the states within 0.1 eV of the edge.", "The masses are averaged over magnetic domains.", "A density-of-states mass is that of one band with both spins which would hold as many carriers.", "Spin–orbit coupling on its heavy atoms can change the masses markedly.", "The moments are held in their order, which a real crystal may have lost at 300 K. Another order, even of nearly the same energy, can halve or double a heavy mass.", "Coordinates of k are in the reciprocal axes of the conventional cell.", "The remaining notes are on the crystal's structure and ground state.", "Without spin–orbit coupling, the gap in r²SCAN+rVV10 of a compound of Pb, Bi or Po can be far wider than the real one, as it is in PbTe and Bi₂Te₃.", "r²SCAN+rVV10 can choose the wrong magnetic order, or give one to a crystal that really has none."], "caution": "Some of these results are doubtful; see the notes after them.", "values": {"electron_mass_mₑ": 2.1, "electron_masses_by_direction_mₑ": {"at 3° from a": 1.1, "along b": 3.2, "at 3° from the normal to the ab plane": 5.2}, "electron_density_of_states_mass_mₑ": 4.7, "effective_density_of_conduction_states_at_300_K_per_cm3": 2.6e+20, "conduction_bottom_at": "zone-boundary point k = (0.5, 0.5, −0.5)", "distance_to_the_next_conduction_band_of_its_spin_eV": 0.98, "distance_to_the_conduction_bottom_of_the_other_spin_eV": 1.21, "hole_mass_mₑ": 0.87, "hole_masses_by_direction_mₑ": {"at 8° from the normal to the bc plane": 0.57, "along b": 0.78, "at 8° from c": 2.4}, "hole_density_of_states_mass_mₑ": 0.97, "effective_density_of_valence_states_at_300_K_per_cm3": 2.4e+19, "valence_top_at": "near k = (0.22, 0.15, 0.26)", "distance_to_the_next_valence_band_of_its_spin_eV": 0.29, "distance_to_the_valence_top_of_the_other_spin_eV": 0.33}, "structure": {"cell": {"a": 7.04, "b": 12.201, "c": 7.254, "beta": 108.97}, "sites": [["Na", "2a", 0, 0, 0], ["Na", "4g", 0, 0.3231, 0], ["Bi", "4h", 0, 0.1656, 0.5], ["V", "2d", 0, 0.5, 0.5], ["Se", "4i", 0.277, 0, 0.7273], ["Se", "8j", 0.2285, 0.3479, 0.7284]], "relaxed_in": "r²SCAN+rVV10", "starting_structure": "a calculated one from the Alexandria database"}, "ground_state": {"method": "r²SCAN+rVV10", "program": "dft", "energy_above_hull_meV_per_atom": 26, "magnetic_order": "ferromagnetic"}, "notes_on_the_results": {"notes": ["HSE06 puts the valence top at zone-boundary point k = (0, 1, 0), so the holes' masses may differ from these.", "The gap of these bands, 0.27 eV, is well under HSE06's, 1.39, but HSE06 can overstate the gaps of such compounds, so either may be the nearer.", "The real crystal may be a metal, without these band edges.", "The remaining notes are on the crystal's structure and ground state.", "A distortion to a lower symmetry strains the crystal by up to 0.2% and shifts atoms by up to 0.02 Å, which is averaged out in the structure that is given."]}, "run_times": {"this_property": ["r²SCAN+rVV10 single point with band energies, 6 runs (12 atoms, 180 k-points, spin-polarised): from 32 s (bands at 293 k-points) to 95 s (bands at 106 k-points) on 16 vCPUs, summing to 6.2 min.", "BoltzTraP2, band interpolation and Boltzmann transport (12 atoms, 4 bands, 628 irreducible k-points): 7 s on 4 vCPUs (AMD EPYC).", "Together these used 99 vCPU-minutes."]}}